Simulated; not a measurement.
{"material": "monolayer ZrS₃ on W(110)", "family": "contacts to monolayer semiconductors", "design": {"channel": "ZrS3", "contact": "W", "face": null}, "system": "monolayer ZrS₃ on W(110)", "channel": "ZrS₃", "contact": "W", "contact_structure": "bcc", "contact_face": "(110)", "method": "One unstrained sheet on a slab of the contact, relaxed in r²SCAN+rVV10 by our DFT code, with 0.1 eV of Gaussian smearing, from a structure that the learned potential PET-MAD had chosen and relaxed. The free sheet's HSE06 band edges, with spin–orbit shifts from r²SCAN in VASP, are placed by the electrostatic potential at the sheet's innermost atoms. The values are the cells' weighted mean.", "check_against_measurements": {"summary": "Against published spectra of 18 monolayers on clean conductors (such as those of Bruix et al.), hole barriers were 0.20 eV off (root mean square, and 0.64 at worst), and the change from one channel to another 0.13 eV off, while three monolayer transistors' electron barriers (Xing et al. and Liu et al.) were 0.16 to 0.63 eV under the calculated ones. The change from one contact to another is much less sure: in those spectra it was 0.23 eV off, no better than predicting no change (0.20), and in devices, mostly of thicker flakes that were calculated as one sheet, it was 0.34 eV off against 0.42, a gain that rests on one laboratory's series, with only 5 of 14 large calculated changes measured at half their size or more. One more measured contact gave no result, as its relaxation didn't settle. A later comparison, with one spectrum each of MoSSe, WSSe, PtTe₂, phosphorene, arsenene and PbI₂ (such as that of Sakano et al.), was worse: their hole barriers were 0.38 eV off (0.73 for phosphorene), and a change of channel 0.41 eV, against 0.73 for predicting none. Beyond those, only the dichalcogenides of Mo and W, PtSe₂, InSe and GaSe were compared. The other properties, the metallic compounds and most of the other contacts weren't.", "properties": {"electron barrier": {"bar": "missed, with an error of 0.23 eV in a change of contact in spectra, against 0.20 for predicting no change, though it met the bar in devices and, over all the spectra, for a change of channel", "least_change_taken_as_resolved": "0.45 eV"}, "hole barrier": {"bar": "missed, with an error of 0.23 eV in a change of contact in spectra, against 0.20 for predicting no change, though it met the bar in devices and, over all the spectra, for a change of channel", "least_change_taken_as_resolved": "0.45 eV"}}, "failed": {"a barrier's change between two contacts, against spectra": "an error in a change of 0.23 eV, against a bar of 0.40 and 0.20 for predicting no change, though it beat that against devices"}}, "limits": "This is an ideal, clean and static contact to an undoped sheet, unlike a metal that is evaporated straight onto one. The free sheet's edges are moved rigidly, which leaves out the contact's screening of the gap and the mixing of their states. Barriers read from transistors can be far lower. Only pure Fe, Co and Ni have spin, and no charge density wave is looked for, though a contact's free top layer can relax into one. The sheet can shift one thin slab's work function by up to about 0.3 eV.", "caution": "Some of these results are doubtful; see the notes after them.", "definitions": "The electron barrier is the sheet's conduction edge less the Fermi level, and the hole barrier the Fermi level less its valence edge. The spacing is between the two facing planes of atoms. The work of separation parts the two without letting either relax.", "free_sheet": {"structure": "ZrSe₃ type", "lattice_A": [3.635, 5.155], "ionisation_energy_eV": 6.634, "electron_affinity_eV": 4.61}, "values": {"electron_barrier_eV": 0.04, "hole_barrier_eV": 1.984, "work_function_of_slab_underside_eV": 4.996, "vacuum_level_change_on_adding_sheet_eV": -0.276, "rigid_work_of_separation_J_per_m2": 4.284, "spacing_between_outer_planes_A": 1.894}, "cells": [{"contact_thickness": "4 planes", "contact_strains": [-0.0014, -0.0043], "area_A2": 56.21, "weight": 0.5, "values": {"electron_barrier_eV": 0.037, "hole_barrier_eV": 1.987, "work_function_of_slab_underside_eV": 5.009, "vacuum_level_change_on_adding_sheet_eV": -0.292, "rigid_work_of_separation_J_per_m2": 4.28, "spacing_between_outer_planes_A": 1.893}, "largest_force_eV_per_A": 0.036, "structure_from_learned_potential": {"cell_A": [[3.635, 5.155, 0.0], [-7.269, 5.155, 0.0], [0.0, 0.0, 28.568]], "symbols": ["Zr", "Zr", "S", "S", "S", "S", "S", "S", "Zr", "Zr", "S", "S", "S", "S", "S", "S", "Zr", "Zr", "S", "S", "S", "S", "S", "S", "W", "W", "W", "W", "W", "W", "W", "W", "W", "W", "W", "W", "W", "W", "W", "W", "W", "W", "W", "W", "W", "W", "W", "W", "W", "W", "W", "W", "W", "W", "W", "W"], "positions_A": [[-9.428, 12.668, 19.959], [-7.608, 15.19, 17.192], [-8.4, 13.697, 15.268], [-7.618, 13.708, 21.522], [-9.424, 16.315, 15.513], [-7.598, 16.788, 21.526], [-9.415, 15.23, 19.019], [-7.631, 17.848, 18.082], [-5.798, 7.507, 19.982], [-4.024, 10.087, 17.248], [-5.986, 8.907, 15.8], [-3.966, 8.552, 21.525], [-5.085, 11.352, 15.315], [-3.964, 11.616, 21.568], [-5.851, 10.099, 19.019], [-3.977, 12.627, 18.129], [-5.778, 12.648, 20.002], [-4.034, 15.411, 17.133], [-5.483, 14.038, 15.654], [-3.969, 13.691, 21.554], [-6.206, 16.675, 15.678], [-3.99, 16.789, 21.54], [-5.777, 15.247, 19.016], [-3.924, 17.841, 18.082], [0.837, 5.124, 13.697], [1.76, 2.582, 13.745], [-2.83, 7.788, 13.705], [-1.83, 5.181, 13.732], [-0.991, 2.612, 13.607], [-0.013, 0.026, 13.652], [-4.574, 5.138, 13.61], [-3.629, 2.524, 13.459], [-1.817, 1.289, 11.405], [2.726, 3.866, 11.405], [-5.452, 3.866, 11.405], [-0.909, 6.444, 11.405], [0.0, 3.866, 11.405], [0.909, 1.289, 11.405], [-3.635, 6.444, 11.405], [-2.726, 3.866, 11.405], [-0.909, 2.577, 9.163], [-7.269, 5.155, 9.163], [-4.543, 5.155, 9.163], [-3.635, 2.577, 9.163], [0.909, 5.155, 9.163], [-5.452, 7.732, 9.163], [-2.726, 7.732, 9.163], [-1.817, 5.155, 9.163], [0.0, 3.866, 7.0], [0.909, 1.289, 7.0], [-3.635, 6.444, 7.0], [-2.726, 3.866, 7.0], [-1.817, 1.289, 7.0], [-4.543, 9.021, 7.0], [-5.452, 3.866, 7.0], [-0.909, 6.444, 7.0]]}, "structure_after_dft": {"cell_A": [[3.635, 5.155, 0.0], [-7.269, 5.155, 0.0], [0.0, 0.0, 28.568]], "symbols": ["Zr", "Zr", "S", "S", "S", "S", "S", "S", "Zr", "Zr", "S", "S", "S", "S", "S", "S", "Zr", "Zr", "S", "S", "S", "S", "S", "S", "W", "W", "W", "W", "W", "W", "W", "W", "W", "W", "W", "W", "W", "W", "W", "W", "W", "W", "W", "W", "W", "W", "W", "W", "W", "W", "W", "W", "W", "W", "W", "W"], "positions_A": [[-9.414, 12.681, 19.942], [-7.555, 15.242, 17.195], [-8.407, 13.724, 15.264], [-7.594, 13.722, 21.511], [-9.463, 16.325, 15.526], [-7.59, 16.796, 21.497], [-9.411, 15.244, 19.012], [-7.609, 17.868, 18.062], [-5.787, 7.516, 19.944], [-4.012, 10.133, 17.195], [-5.976, 8.937, 15.818], [-3.959, 8.562, 21.504], [-5.155, 11.435, 15.289], [-3.949, 11.624, 21.54], [-5.83, 10.108, 19.026], [-3.969, 12.648, 18.115], [-5.76, 12.662, 19.978], [-3.99, 15.454, 17.104], [-5.521, 14.066, 15.793], [-3.944, 13.699, 21.531], [-6.308, 16.684, 15.604], [-3.975, 16.802, 21.519], [-5.747, 15.269, 19.039], [-3.925, 17.871, 18.084], [0.812, 5.081, 13.711], [1.766, 2.581, 13.732], [-2.831, 7.783, 13.668], [-1.824, 5.158, 13.747], [-0.959, 2.623, 13.584], [-0.056, 0.007, 13.687], [-4.551, 5.155, 13.63], [-3.634, 2.5, 13.491], [-1.817, 1.289, 11.427], [2.726, 3.866, 11.427], [-5.452, 3.866, 11.427], [-0.909, 6.444, 11.427], [0.0, 3.866, 11.427], [0.909, 1.289, 11.427], [-3.635, 6.444, 11.427], [-2.726, 3.866, 11.427], [-0.909, 2.577, 9.181], [-7.269, 5.155, 9.181], [-4.543, 5.155, 9.181], [-3.635, 2.577, 9.181], [0.909, 5.155, 9.181], [-5.452, 7.732, 9.181], [-2.726, 7.732, 9.181], [-1.817, 5.155, 9.181], [0.0, 3.866, 7.01], [0.909, 1.289, 7.01], [-3.635, 6.444, 7.01], [-2.726, 3.866, 7.01], [-1.817, 1.289, 7.01], [-4.543, 9.021, 7.01], [-5.452, 3.866, 7.01], [-0.909, 6.444, 7.01]]}}, {"contact_thickness": "5 planes", "contact_strains": [-0.0014, -0.0043], "area_A2": 56.21, "weight": 0.5, "values": {"electron_barrier_eV": 0.042, "hole_barrier_eV": 1.981, "work_function_of_slab_underside_eV": 4.983, "vacuum_level_change_on_adding_sheet_eV": -0.26, "rigid_work_of_separation_J_per_m2": 4.288, "spacing_between_outer_planes_A": 1.894}, "largest_force_eV_per_A": 0.017, "structure_from_learned_potential": {"cell_A": [[3.635, 5.155, 0.0], [-7.269, 5.155, 0.0], [0.0, 0.0, 30.82]], "symbols": ["Zr", "Zr", "S", "S", "S", "S", "S", "S", "Zr", "Zr", "S", "S", "S", "S", "S", "S", "Zr", "Zr", "S", "S", "S", "S", "S", "S", "W", "W", "W", "W", "W", "W", "W", "W", "W", "W", "W", "W", "W", "W", "W", "W", "W", "W", "W", "W", "W", "W", "W", "W", "W", "W", "W", "W", "W", "W", "W", "W", "W", "W", "W", "W", "W", "W", "W", "W"], "positions_A": [[-4.867, 10.076, 22.255], [-3.124, 12.833, 19.387], [-4.572, 11.46, 17.907], [-3.058, 11.118, 23.806], [-5.295, 14.098, 17.932], [-3.079, 14.215, 23.792], [-4.869, 12.673, 21.269], [-3.014, 15.265, 20.335], [-1.249, 4.94, 22.211], [0.571, 7.458, 19.442], [-0.219, 5.965, 17.519], [0.562, 5.979, 23.777], [-1.246, 8.582, 17.765], [0.582, 9.06, 23.778], [-1.235, 7.502, 21.271], [0.55, 10.12, 20.334], [-1.252, 10.089, 22.234], [0.522, 12.666, 19.498], [-1.44, 11.486, 18.051], [0.578, 11.134, 23.778], [-0.543, 13.93, 17.565], [0.582, 14.198, 23.82], [-1.304, 12.681, 21.272], [0.568, 15.209, 20.381], [0.915, 5.101, 15.709], [1.747, 2.545, 15.947], [-2.738, 7.758, 15.902], [-1.92, 5.21, 15.956], [-0.92, 2.604, 15.984], [-0.081, 0.035, 15.857], [-4.6, 5.159, 15.996], [-3.666, 2.561, 15.859], [-1.817, 1.289, 13.657], [2.726, 3.866, 13.657], [-5.452, 3.866, 13.657], [-0.909, 6.444, 13.657], [0.0, 3.866, 13.657], [0.909, 1.289, 13.657], [-3.635, 6.444, 13.657], [-2.726, 3.866, 13.657], [-0.909, 2.577, 11.407], [-7.269, 5.155, 11.407], [-4.543, 5.155, 11.407], [-3.635, 2.577, 11.407], [0.909, 5.155, 11.407], [-5.452, 7.732, 11.407], [-2.726, 7.732, 11.407], [-1.817, 5.155, 11.407], [0.0, 3.866, 9.162], [0.909, 1.289, 9.162], [-3.635, 6.444, 9.162], [-2.726, 3.866, 9.162], [-1.817, 1.289, 9.162], [-4.543, 9.021, 9.162], [-5.452, 3.866, 9.162], [-0.909, 6.444, 9.162], [0.909, 5.155, 7.0], [1.817, 2.577, 7.0], [-2.726, 7.732, 7.0], [-1.817, 5.155, 7.0], [-0.909, 2.577, 7.0], [0.0, 0.0, 7.0], [-4.543, 5.155, 7.0], [-3.635, 2.577, 7.0]]}, "structure_after_dft": {"cell_A": [[3.635, 5.155, 0.0], [-7.269, 5.155, 0.0], [0.0, 0.0, 30.82]], "symbols": ["Zr", "Zr", "S", "S", "S", "S", "S", "S", "Zr", "Zr", "S", "S", "S", "S", "S", "S", "Zr", "Zr", "S", "S", "S", "S", "S", "S", "W", "W", "W", "W", "W", "W", "W", "W", "W", "W", "W", "W", "W", "W", "W", "W", "W", "W", "W", "W", "W", "W", "W", "W", "W", "W", "W", "W", "W", "W", "W", "W", "W", "W", "W", "W", "W", "W", "W", "W"], "positions_A": [[-4.842, 10.084, 22.22], [-3.09, 12.874, 19.347], [-4.614, 11.474, 18.022], [-3.028, 11.122, 23.774], [-5.33, 14.123, 17.897], [-3.056, 14.223, 23.762], [-4.835, 12.69, 21.286], [-3.004, 15.294, 20.328], [-1.226, 4.95, 22.186], [0.634, 7.51, 19.43], [-0.213, 6.001, 17.501], [0.593, 5.989, 23.755], [-1.25, 8.598, 17.759], [0.598, 9.066, 23.74], [-1.22, 7.514, 21.255], [0.578, 10.136, 20.309], [-1.235, 10.095, 22.188], [0.545, 12.701, 19.445], [-1.436, 11.515, 18.06], [0.594, 11.141, 23.748], [-0.574, 13.989, 17.53], [0.604, 14.201, 23.783], [-1.279, 12.685, 21.266], [0.585, 15.223, 20.356], [0.906, 5.072, 15.725], [1.729, 2.508, 15.958], [-2.764, 7.736, 15.919], [-1.916, 5.194, 15.926], [-0.917, 2.581, 16.011], [-0.054, 0.035, 15.835], [-4.59, 5.157, 15.979], [-3.644, 2.561, 15.85], [-1.817, 1.289, 13.668], [2.726, 3.866, 13.668], [-5.452, 3.866, 13.668], [-0.909, 6.444, 13.668], [0.0, 3.866, 13.668], [0.909, 1.289, 13.668], [-3.635, 6.444, 13.668], [-2.726, 3.866, 13.668], [-0.909, 2.577, 11.431], [-7.269, 5.155, 11.431], [-4.543, 5.155, 11.431], [-3.635, 2.577, 11.431], [0.909, 5.155, 11.431], [-5.452, 7.732, 11.431], [-2.726, 7.732, 11.431], [-1.817, 5.155, 11.431], [0.0, 3.866, 9.184], [0.909, 1.289, 9.184], [-3.635, 6.444, 9.184], [-2.726, 3.866, 9.184], [-1.817, 1.289, 9.184], [-4.543, 9.021, 9.184], [-5.452, 3.866, 9.184], [-0.909, 6.444, 9.184], [0.909, 5.155, 7.013], [1.817, 2.577, 7.013], [-2.726, 7.732, 7.013], [-1.817, 5.155, 7.013], [-0.909, 2.577, 7.013], [0.0, 0.0, 7.013], [-4.543, 5.155, 7.013], [-3.635, 2.577, 7.013]]}}], "notes_on_the_results": {"notes": ["in the first cell, the atoms of the sheet's lowest plane lie from 1.61 to 2.16 Å over the contact's top plane, and the barriers are means over places that differ by up to 0.10 eV", "in the second cell, the atoms of the sheet's lowest plane lie from 1.60 to 2.16 Å over the contact's top plane, and the barriers are means over places that differ by up to 0.09 eV", "in the slab's own method the sheet's conduction edge lies at −0.17 eV from the Fermi level, so with 0.1 eV of smearing electrons enter that band and hold the Fermi level there; the electron barrier uses HSE06's edge with its spin–orbit shift, which lies at +0.21 eV from that one", "a bond in the sheet has changed by over 10%, so the barriers only say where the free sheet's edges would lie"]}, "run_times": ["starting structure from the learned potential PET-MAD, 2 runs (56 to 64 atoms): 54 to 71 s each on 16 vCPUs (AMD EPYC).", "r²SCAN+rVV10 relaxation in our DFT code, 2 runs (56 to 64 atoms): 271 to 545 s each on 16 vCPUs (AMD EPYC, Intel Xeon).", "r²SCAN+rVV10 single point in our DFT code, 2 runs (56 to 64 atoms): 148 to 154 s each on 16 vCPUs (AMD EPYC).", "r²SCAN+rVV10 single points on the whole and its two parts in our DFT code, 2 runs (56 to 64 atoms): 135 to 156 s each on 16 vCPUs (AMD EPYC, Intel Xeon)."]}